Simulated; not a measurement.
{"formula": "K4CuMg3F12", "space_group": "I4/mmm", "property": "magnetic ordering temperature, exchange couplings and magnons", "method": {"name": "r²SCAN+U (U = 3 eV on Cu) fit to collinear orders' energies, with a classical Monte Carlo", "program": "The DFT code and UppASD 6.0.2", "known_error": "Our tests had too few crystals with such spins to give its error."}, "notes": ["These values belong to the calculated collinear order, which may well not be the real one, and another order would have others.", "The couplings are from the energies of collinear orders, with the relaxed crystal held. 6 runs were made, in cells of up to 40 atoms. The k-meshes have 18 to 27 points.", "The remaining notes are on the crystal's structure and ground state.", "In our tests on five chlorides and bromides, the gap in r²SCAN with a U was up to 1.5 eV too narrow. We have tested no fluoride, whose gap may be several eV too narrow.", "r²SCAN+U can choose the wrong magnetic order, or give one to a crystal that really has none.", "With a U, an order of the d orbitals can distort a crystal far more than it really does."], "caution": "The crystal's structure or ground state is in some doubt; see the notes after the results.", "values": {"curie_temperature_K": null}, "structure": {"cell": {"a": 8.047, "c": 7.875}, "sites": [["K", "8f", 0.25, 0.25, 0.25], ["Cu", "2a", 0, 0, 0], ["Mg", "2b", 0, 0, 0.5], ["Mg", "4c", 0, 0.5, 0], ["F", "4d", 0, 0.5, 0.25], ["F", "4e", 0, 0, 0.244], ["F", "8i", 0.2566, 0, 0], ["F", "8j", 0.2526, 0.5, 0]], "relaxed_in": "r²SCAN+U (U = 3 eV on Cu)", "starting_structure": "a calculated one from the Alexandria database"}, "ground_state": {"method": "r²SCAN+U", "program": "dft", "energy_above_hull_meV_per_atom": 9, "magnetic_order": "ferromagnetic", "kind_of_order_is_decided_in_this_method": false}, "notes_on_the_results": {"notes": ["Without a U, this fit gave KCuF₃ five times its measured temperature, so with spins on Cu none of the figures below is given as a value.", "They are fitted to E = −Σ J e·e over pairs of unit vectors, so a positive J favours parallel spins. There are 3 couplings, out to 8.0 Å, which take in those of longer bonds. They have as many terms as there are energies, so nothing tests the fit. The spins are Cu 1.0 μB, by the orders' net moments.", "No coupling reaches 0.01 meV, so its spins are as good as free, and there are no values.", "The remaining notes are on the crystal's structure and ground state.", "The crystal's relaxation began in space group Im-3m with 20 atoms in the primitive cell, and didn't keep that symmetry.", "The magnetic order is undecided, since the lowest states are too close to rank with confidence."]}, "run_times": {"this_property": ["r²SCAN+U single point, 4 runs (40 atoms, spin-polarised): from 13 s (3×3×3 k-mesh) to 22 s (18 k-points) on 16 vCPUs (Intel Xeon), summing to 66 s.", "r²SCAN+U single point, 2 runs (40 atoms, 18 k-points, spin-polarised): 76 to 99 s each on 4 vCPUs (Intel Xeon).", "Together these used 29 vCPU-minutes."]}}